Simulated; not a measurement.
{"formula": "K3NaU2Se6", "space_group": "C2/m", "property": "Bader charges", "method": {"name": "r²SCAN+rVV10, with Bader's analysis of the density", "program": "our DFT code", "known_error": "In our tests on over 100 crystals, our DFT code's and VASP's mean charges of an element differed by 0.01 e in the median, and by about 0.3 e at most, in perchlorates, where our DFT code's match a calculation with all the electrons."}, "notes": ["A Bader charge is not an oxidation state: in a salt it's usually smaller, and in an alloy it also counts how the atoms share the space.", "Our own script averages the atoms' charges, and gives any maximum of the density on a bond between two like atoms of a non-metal or metalloid to those atoms.", "Electrons between the atoms, as in an electride, count as an atom's unless the density has a maximum there.", "The values leave out spin–orbit coupling.", "The remaining notes are on the crystal's structure and ground state.", "A partly filled 5f shell has several states in r²SCAN, and a calculation can end in one that is up to 0.1 eV per atom above the lowest, with another gap and another ranking of the magnetic orders.", "The ground state's moments on uranium are the spins alone, without the orbital moments that spin–orbit coupling brings. The real moments on uranium, and their order, may be quite different, or they may vanish.", "r²SCAN puts the filled 5f levels of uranium too high and the empty ones too low, which can close a gap, and then makes its magnetic order unreliable.", "The ground state's two gaps alone don't show whether spin–orbit coupling has inverted the bands.", "r²SCAN+rVV10 can give a metal moments that are too large, or that the real one lacks, and can choose the wrong order."], "caution": "The crystal's structure or ground state is in some doubt; see the notes after the results.", "structure": {"cell": {"a": 7.356, "b": 12.734, "c": 7.904, "beta": 108}, "sites": [["K", "2a", 0, 0, 0], ["K", "4g", 0, 0.3421, 0], ["Na", "2d", 0, 0.5, 0.5], ["U", "4h", 0, 0.1675, 0.5], ["Se", "4i", 0.215, 0, 0.7063], ["Se", "8j", 0.2481, 0.3223, 0.7102]], "relaxed_in": "r²SCAN+rVV10", "starting_structure": "a calculated one from the Alexandria database"}, "values": {"mean_charges_e": {"K": 0.8, "Na": 0.86, "U": 1.98, "Se": -1.2}, "mean_basin_volumes_Å3": {"K": 21.5, "Na": 9.8, "U": 21.1, "Se": 39.2}}, "ground_state": {"method": "r²SCAN+rVV10", "program": "our DFT code", "energy_above_hull_meV_per_atom": 0, "magnetic_order": "ferromagnetic"}, "notes_on_the_results": {"notes": ["The remaining notes are on the crystal's structure and ground state.", "The gap depends on the magnetic order: on the k-points of the final runs in r²SCAN+rVV10, an order with opposed spins at +19.5 meV per U has a gap of about 0.4 eV, where the given order has none.", "The ground state's bands, in r²SCAN+rVV10, touch or overlap only slightly, and that functional can close a real gap."]}, "run_times": {"this_property": ["Our DFT code, r²SCAN+rVV10 single point with Bader charges (12 atoms, 384 k-points, spin-polarised): 59 s on 16 vCPUs (AMD EPYC)."]}}